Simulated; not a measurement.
{"formula": "LaAg8Se6", "space_group": "R-3", "property": "Bader charges", "method": {"name": "r²SCAN, with Bader's analysis of the density", "program": "our DFT code", "known_error": "In our tests on over 100 crystals, our DFT code's and VASP's mean charges of an element differed by 0.01 e in the median, and by about 0.3 e at most, in perchlorates, where our DFT code's match a calculation with all the electrons."}, "notes": ["A Bader charge is not an oxidation state: in a salt it's usually smaller, and in an alloy it also counts how the atoms share the space.", "Our own script averages the atoms' charges, and gives any maximum of the density on a bond between two like atoms of a non-metal or metalloid to those atoms.", "Electrons between the atoms, as in an electride, count as an atom's unless the density has a maximum there."], "caution": "The crystal's structure or ground state is in some doubt; see the notes after the results.", "structure": {"cell": {"a": 7.633, "c": 21.591}, "sites": [["Ag", "6c", 0, 0, 0.2332], ["Ag", "18f", 0.013, 0.293, 0.1329], ["La", "3a", 0, 0, 0], ["Se", "18f", 0.0013, 0.3247, 0.5924]], "relaxed_in": "r²SCAN", "starting_structure": "a calculated one from the Alexandria database"}, "values": {"mean_charges_e": {"Ag": 0.28, "La": 1.8, "Se": -0.67}, "mean_basin_volumes_Å3": {"Ag": 19.7, "La": 21.8, "Se": 30.7}}, "ground_state": {"method": "r²SCAN", "program": "our DFT code", "energy_above_hull_meV_per_atom": 78, "magnetic_order": "none"}, "notes_on_the_results": {"notes": ["The remaining notes are on the crystal's structure and ground state.", "Started from a learned potential's guess instead, DFT relaxes the crystal into another form, with space group R-3 and 22.51 Å³ per atom, which is 26 meV per atom lower, and which the energy above the hull doesn't count.", "The ground state's Fermi level lies about 0.3 eV below a gap of about 0.8 eV, with 1 hole between them for every 15 atoms."]}, "run_times": {"this_property": ["Our DFT code, r²SCAN single point with Bader charges (15 atoms, 320 k-points): 31 s on 16 vCPUs (Intel Xeon)."]}}